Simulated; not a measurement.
{"formula": "Mg6InGa3", "space_group": "P2_1/m", "property": "electric field gradients and quadrupole couplings", "method": {"name": "r²SCAN", "program": "dft", "known_error": "In our tests on 74 crystals, 83 quadrupole couplings of various elements lay typically 10% from the measured ones, and within 25% four times in five, though small ones can be far off."}, "notes": ["Spin–orbit coupling is left out, which can move the gradients at and beside In. In our tests it moved some heavy elements' by next to nothing, and Bi's in Bi₂Se₃ by over half."], "caution": "Some of these results are doubtful; see the notes after them.", "values": {"sites": null}, "structure": {"cell": {"a": 9.473, "b": 4.368, "c": 9.691, "beta": 92.03}, "sites": [["Mg", "2e", 0.0328, 0.25, 0.3965], ["Mg", "2e", 0.2303, 0.25, 0.9802], ["Mg", "2e", 0.3412, 0.25, 0.2943], ["Mg", "2e", 0.4451, 0.25, 0.5957], ["Mg", "2e", 0.6702, 0.25, 0.2171], ["Mg", "2e", 0.8739, 0.25, 0.8063], ["In", "2e", 0.5554, 0.25, 0.9004], ["Ga", "2e", 0.1568, 0.25, 0.6738], ["Ga", "2e", 0.7472, 0.25, 0.5178], ["Ga", "2e", 0.9548, 0.25, 0.0998]], "relaxed_in": "r²SCAN", "starting_structure": "a calculated one from the Alexandria database"}, "ground_state": {"method": "r²SCAN", "program": "dft", "energy_above_hull_meV_per_atom": 47, "magnetic_order": "none"}, "notes_on_the_results": {"notes": ["The gradients are for atoms at rest. Vzz is the tensor's principal value of largest size, in 10²¹ V/m², and η its asymmetry. C_Q is the size of eQVzz/h, for ⁶⁹Ga, which has spin 3/2 and Q = +171 mb (Stone, IAEA, INDC(NDS)-0833, 2021). A site's number counts its element's sites in the structure's order. None is given as a value, since a gradient at Ga didn't settle.", "At Ga1, Vzz = −5.80 at 42° to its shortest bond (to Mg) and η = 0.46, so ⁶⁹Ga has C_Q = 24.0 MHz and its NQR line at 12.4 MHz.", "The gradient at Ga2 didn't settle, since its Vzz of about +0.35 changes by 0.28 on a coarser mesh of k-points.", "At Ga3, Vzz = −2.87 at 50° to its shortest bond (to Mg) and η = 0.50, so ⁶⁹Ga has C_Q = 11.9 MHz and its NQR line at 6.17 MHz. A coarser mesh of k-points changes it by 7%.", "By Löwdin's projections, Ga1's p orbital along the axis of Vzz holds 1.21 electrons, and the two across it 0.85 each on average; Ga3's p orbital along the axis of Vzz holds 1.21 electrons, and the two across it 0.89 each on average. These counts move charge from anions to cations, so they compare only between sites with like neighbours, and to about 0.03 electron. In our tests such counts followed large changes of a gradient, but not always those of about 10%.", "Vzz at other sites: Mg1 −0.17 (with η = 0.99, so of unsure sign), Mg2 −0.12, Mg3 −0.14, Mg4 −0.22, Mg5 +0.23, Mg6 +0.35, In +1.14. Vzz at In is unsure, since it changes much with the k-points.", "At another element's site that isn't called unsure, a coarser mesh of k-points may change the gradient by up to a quarter, or by 0.04 × 10²¹ V/m² where it is small."]}, "run_times": {"this_property": ["r²SCAN single point with electric field gradients, 2 runs (20 atoms): 18 s (216 k-points) and 31 s (500 k-points) on 16 vCPUs (AMD EPYC).", "r²SCAN single point (20 atoms, 216 k-points): 27 s on 16 vCPUs (AMD EPYC).", "Together these used 20 vCPU-minutes."]}}